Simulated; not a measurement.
{"fragment": "Ru(Me-amd)2", "formula": "RuC8H18N4", "abbreviations": {"Me-amd": "N,N'-dimethylacetamidinate, C4H9N2"}, "face": "RuAl(110)", "about": "Part of a network of reactions for the thermal atomic layer deposition of RuAl on itself. The slab was cut from the crystal at rev-vdW-DF2's lattice (a = 2.993 Å), and is 6.3 Å thick, with its lowest 50% of atoms held and Al and Ru outermost. In rev-vdW-DF2 its surface energy is 42% above that of the lowest face that was tried, (100), at chemical potentials midway between those of the film's equilibria with its two neighbouring solids. In rev-vdW-DF2's tests of this slab with Cl, CO and an adatom, a finer k-mesh than the energies' moved an energy of adsorption by up to 0.007 eV (0.4%), a wider cell (where the site was the same) by 0.01 eV (0.6%), and more held layers by 0.05 eV (2.7%), where the percentages are of those energies' mean size. The clean slab has no moment in rev-vdW-DF2, but r²SCAN+rVV10 has a magnetic state that is 1 meV an atom lower, which isn't used.", "method": "Plane-wave PAW DFT. rev-vdW-DF2 made the structures and vibrations, from starts that learned potentials proposed, and r²SCAN+rVV10, optB88-vdW and RPBE are single points on those structures. optB88-vdW is close kin to rev-vdW-DF2, so their agreement shows little, and RPBE has no dispersion, so it binds large fragments too weakly. A star marks what is adsorbed. Each fragment is alone in its cell on a clean face, where a film that grows is crowded and rough. Energies are electronic, with no zero-point energy unless they say so. The slab is Al56Ru56, with its lowest 56 atoms held, in a cell of 1.77 nm² by 25 Å, with a dipole correction. Its k-mesh is 2×2 shifted for structures and 3×3 shifted for energies, which are extrapolated from a Gaussian smearing of 0.2 eV. Each energy had a search for lower electronic states. rev-vdW-DF2's also tested for a magnet, and the other methods have spin only where it found one. Free molecules and solids were relaxed in rev-vdW-DF2 too, in cells and meshes of their own, and each method has one cutoff for them and the slab. Atoms count as bonded within 1.22 times the sum of their covalent radii plus 0.1 Å, and hollows of different stacking aren't told apart. Wavenumbers are with the slab held still, so by the reduced mass the stretch of a bond to one of its atoms is too low, by up to about half where that atom is much the lighter.", "search": "The learned potential PET-MAD relaxed 112 starts, which were made by docking it at random sites. It then tried 96 changes to the lowest. Another learned potential relaxed 144 more starts. DFT relaxed 4 of the proposed structures.", "known_errors": ["Against 9 binding energies of H, O and small molecules on Ru, Rh and Ir, derived from measurements, the mean absolute error was 0.33 eV (29% of the mean size) in rev-vdW-DF2, 0.49 (43%) in r²SCAN+rVV10, 0.33 (29%) in optB88-vdW and 0.29 (25%) in RPBE. In rev-vdW-DF2, all of them were too strong. RPBE's error is mostly that of NH₃ and two alkanes, which it binds too weakly or not at all. In rev-vdW-DF2, 7 differences between them of over 0.2 eV (0.61 on average) were 25% off, and 100% had the right sign. So rev-vdW-DF2 missed our pass mark (0.2 eV and 25%, with differences under 50% off and 85% right in sign). Trends between faces are barely tested. No measured case had a halogen, a precursor or a large ligand, or was on Mo or a compound.", "In all 26 whole reactions that were checked against tabulated enthalpies (of metal halides, carbonyls and RuO₄), all four methods put the way from the gaseous precursor to the film too far uphill, by a mean 1.6 to 1.9 eV a molecule (47% to 57% of the mean size). Their spread doesn't show this error, and how it's shared among the steps is unknown.", "A random 75 early fragments were searched again, about three times as hard and from another seed. In rev-vdW-DF2 that found a state over 0.1 eV lower (3% of a mean formation energy) in 6 of them, by at most 0.8 eV. The larger ones among them had had about 50 to 65 starts on PET-MAD, where later ones have 112."], "formation_energy_eV": {"reaction": "Ru(solid) + 8 CH4(g) + 4 NH3(g) → Ru(Me-amd)2* + 13 H2(g)", "rev-vdW-DF2": 6.4, "r²SCAN+rVV10": 7.29, "optB88-vdW": 6.25, "RPBE": 10.99, "range": "4.74 eV, 61% of their mean size (1.04 eV without RPBE)", "signs": "agree"}, "in_rev-vdW-DF2": {"bonded": "Ru to 1 Al and 4 Ru; N to 1 Ru (×4); C to 1 Ru (×2)", "bonds_to_the_slab_Å": {"Ru1–Al(s)": [2.28], "Ru1–Ru(s)": [2.99, 2.99, 3.03, 3.03], "N6–Ru(s)": [2.1], "C7–Ru(s)": [2.19], "N12–Ru(s)": [2.08], "N21–Ru(s)": [2.08], "C22–Ru(s)": [2.19], "N27–Ru(s)": [2.1]}, "own_bonds_Å": {"Ru1–N6": 2.07, "C2–N6": 1.46, "N6–C7": 1.41, "C7–C8": 1.51, "Ru1–N12": 2.12, "C7–N12": 1.47, "N12–C13": 1.47, "Ru1–N21": 2.12, "C17–N21": 1.47, "N21–C22": 1.46, "C22–C23": 1.51, "Ru1–N27": 2.07, "C22–N27": 1.41, "N27–C28": 1.46}, "bader_charge_e": -1.1, "bader_charges_e": {"Ru1": 0.27, "C2": 0.34, "N6": -1.03, "C7": 0.53, "C8": 0.01, "N12": -0.97, "C13": 0.32, "C17": 0.32, "N21": -0.97, "C22": 0.53, "C23": 0.01, "N27": -1.03, "C28": 0.34}, "work_function_eV": {"clean": 4.91, "with_it": 3.81}, "d_band_centre_of_the_bonded_atoms_when_clean_eV": -0.83, "largest_move_of_a_slab_atom_Å": 0.41, "wavenumbers_cm-1": "70 89 94 116 145 155 164 171 182 191 209 216 220 233 245 257 264 277 281 286 309 318 330 334 344 357 372 410 422 511 516 538 541 599 601 736 739 866 867 1005 1006 1017 1017 1076 1078 1079 1081 1087 1089 1099 1102 1123 1125 1176 1180 1288 1289 1349 1350 1380 1381 1387 1389 1409 1410 1414 1415 1420 1422 1426 1431 1433 1434 1439 1446 2891 2893 2901 2902 2907 2909 2956 2957 2973 2974 2976 2977 3012 3013 3022 3023 3034 3035", "poses_and_their_eV_above_it_on_the_structures_mesh": [["Ru to 1 Al and 4 Ru; N to 1 Ru (×4); C to 1 Ru (×2)", 0.0], ["Ru to 1 Al and 4 Ru; N to 1 Ru (×4); C to 1 Ru", 0.18], ["Ru to 2 Al and 2 Ru; N to 1 Ru (×2); C to 1 Ru (×2); N to 1 Al and 1 Ru (×2)", 0.28], ["Ru to 2 Al and 2 Ru; N to 1 Ru (×3); C to 1 Ru (×2); N to 1 Al", 0.55]], "structure_Å": "Ru1 0.00 0.00 1.86; C2 -2.92 -0.33 3.18; H3 -2.95 -1.40 2.91; H4 -3.95 0.06 3.08; H5 -2.58 -0.23 4.22; N6 -2.00 0.36 2.28; C7 -1.90 1.76 2.23; C8 -2.77 2.64 3.08; H9 -3.83 2.37 2.97; H10 -2.50 2.56 4.15; H11 -2.68 3.70 2.78; N12 -0.46 2.06 2.14; C13 0.13 2.84 3.23; H14 -0.04 2.35 4.21; H15 -0.30 3.86 3.27; H16 1.20 2.94 3.05; C17 -0.12 -2.84 3.23; H18 0.30 -3.86 3.27; H19 0.04 -2.35 4.21; H20 -1.20 -2.94 3.05; N21 0.46 -2.05 2.14; C22 1.90 -1.76 2.23; C23 2.77 -2.64 3.08; H24 3.83 -2.36 2.97; H25 2.68 -3.70 2.79; H26 2.50 -2.56 4.15; N27 2.00 -0.36 2.28; C28 2.92 0.33 3.18; H29 2.95 1.40 2.91; H30 2.58 0.23 4.22; H31 3.95 -0.06 3.08; Al(s) 0.00 0.00 -0.41; Ru(s) -2.39 0.87 0.28; Ru(s) 0.02 -2.50 0.16; Ru(s) 2.39 -0.88 0.28; Ru(s) -0.02 2.50 0.15"}, "run_times": ["a search for a fragment's poses with the learned potential PET-MAD (143 atoms): 1,102 s on 16 vCPUs (AMD EPYC).", "relaxations with a learned potential, and not DFT (143 atoms): 39 s on one shared H100.", "rev-vdW-DF2 relaxation of a slab, 5 runs (112 to 143 atoms): 59 to 652 s each on 16 vCPUs (AMD EPYC, Intel Xeon).", "rev-vdW-DF2 single point on a slab, with a search for lower electronic states, 3 runs (112 to 143 atoms): 43 to 1,091 s each on 16 vCPUs (AMD EPYC, Intel Xeon).", "r²SCAN+rVV10 single point on a slab, with a search for lower electronic states, 2 runs (112 to 143 atoms): 177 to 269 s each on 16 vCPUs (AMD EPYC).", "optB88-vdW single point on a slab, with a search for lower electronic states, 2 runs (112 to 143 atoms): 132 to 302 s each on 16 vCPUs (Intel Xeon).", "RPBE single point on a slab, with a search for lower electronic states, 2 runs (112 to 143 atoms): 69 to 248 s each on 16 vCPUs (AMD EPYC, Intel Xeon).", "rev-vdW-DF2 force constants of an adsorbate by finite differences in the DFT code, 6 runs (143 atoms): 864 to 1,614 s each on 16 vCPUs (AMD EPYC, Intel Xeon)."]}